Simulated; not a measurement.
{"formula": "LaPuCl6", "space_group": "P-6", "property": "magnetic ground state among collinear orders", "method": {"name": "r²SCAN+U (U = 1 eV on Pu)", "program": "dft", "known_error": "Our tests don't give its error for the magnetic order of a compound of Np or Pu, and it can choose the wrong order, or give one to a crystal that really has none."}, "notes": ["The moments are spins alone, and a site's is that within a sphere whose radius is about 0.4 of its atom's shortest bond.", "The values with spin–orbit coupling rest on a further run, with no atom moved and the spins started along c. All the others leave it out. A small change in an actinide's spin doesn't show that the coupling matters little.", "The moments on plutonium are the spins alone, without the orbital moment, which opposes the spin and is usually as large or larger. The real moments on plutonium, and their order, may be quite different, or they may vanish. With five 5f electrons plutonium's real moment is about 1 μB at most, and with six it is zero, so a larger spin here doesn't mean a larger real moment.", "With spin–orbit coupling a gap in r²SCAN+U is usually too narrow, so it needn't be nearer the real one than the gap without."], "caution": "Some of these results are doubtful; see the notes after them.", "values": {"magnetic_order": "ferromagnetic", "kind_of_order_is_decided_in_this_method": false, "net_moment_μB_per_formula_unit": 5.0, "magnetisation_T": 0.28, "site_moments_μB": {"Pu": 4.8}, "with_spin_orbit": {"sizes_of_spin_moments_μB": {"Pu": 4.64}, "net_spin_moment_μB_per_formula_unit": 4.85}, "without_it_on_the_same_k_points": {"sizes_of_spin_moments_μB": {"Pu": 4.8}, "net_spin_moment_μB_per_formula_unit": 5.0}, "list_of_orders": [{"order": "parallel spins", "energy_meV_per_magnetic_atom": 0}, {"order": "spins opposed in none of the Pu–Pu pairs at 4.34 Å and half at 7.47 Å", "energy_meV_per_magnetic_atom": 0.0}, {"order": "spins opposed in none of the Pu–Pu pairs at 4.34 Å and all at 7.47 Å", "energy_meV_per_magnetic_atom": 0.0}, {"order": "spins opposed in all of the Pu–Pu pairs at 4.34 Å and half at 7.47 Å", "energy_meV_per_magnetic_atom": 1.0}]}, "structure": {"cell": {"a": 7.486, "c": 4.337}, "sites": [["La", "1a", 0, 0, 0], ["Pu", "1d", "1/3", "2/3", 0.5], ["Cl", "3j", 0.0587, 0.4231, 0], ["Cl", "3k", 0.2795, 0.2517, 0.5]], "relaxed_in": "r²SCAN+U (U = 1 eV on Pu)", "starting_structure": "a calculated one from the Open Quantum Materials Database"}, "ground_state": {"method": "r²SCAN+U", "program": "dft", "energy_above_hull_meV_per_atom": 2}, "notes_on_the_results": {"notes": ["By their coarse meshes of k-points, the list's energies can be several meV off.", "The magnetic order is undecided, since the lowest states are too close to rank with confidence. One of them has opposed spins and no net moment, and the values are for another.", "This is the lowest state found from nine collinear starts. The list's distances and energies, per Pu, are from rougher runs with fewer k-points, on the structure relaxed from parallel spins. With the full k-points, and relaxed only where that promised a gain, the best other state lies within 0.1 meV per Pu of it. In the rougher runs, an opposed order at +1.0 meV per Pu has a gap in r²SCAN+U that is 0.14 eV wider than parallel spins'. The list leaves out further states, from +1.0 up.", "An order of the f orbitals strains the crystal by up to 0.3% and shifts atoms by up to 0.02 Å, which is averaged out in the structure that is given. Before that averaging, Pu has 9 Cl at 2.90 to 2.94 Å.", "The electrons with a U may settle in several states, and this is the lowest that a search found in this cell. The orbitals with a U have less symmetry than the starting structure, and the atoms were free to follow. A run that starts from free atoms' orbitals, with high parallel spins, ends instead in a metal. That lies 49 meV per atom above the lowest state that a search of the orbitals finds, with both on a starting guess that a learned potential had relaxed and DFT hadn't."]}}